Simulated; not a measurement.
{"series": "H2* + I* → HI* + H* on Al₃Ta(110)", "what_changes": "the layer that covers the face", "about": "These values are gathered from the members' own records, and the series may have further members that aren't given here. A pair of members is compared in the methods that have both. The methods disagree on it if two put it in opposite orders, each by more than any stated margin, and it's otherwise too close to tell if one is within that margin. Signs are counted likewise. A percentage is null where the mean size is within the margin. Agreement between methods doesn't show that they're right.", "quantities": [{"quantity": "the top above the reactants, in eV", "methods_and_checks": ["Plane-wave PAW DFT. rev-vdW-DF2 made the structures and vibrations, from starts that learned potentials proposed, and r²SCAN+rVV10, optB88-vdW and RPBE are single points on those structures. optB88-vdW is close kin to rev-vdW-DF2, so their agreement shows little. RPBE has no dispersion, so it binds large fragments too weakly, to the slab and to each other. A star marks what is adsorbed. Energies are electronic, with no zero-point energy unless they say so. PET-MAD ran with D3 dispersion. A covered cell keeps its whole layer, and no barrier to getting through that is counted. Against 15 barriers of small molecules on Ru, Rh, Ir and NiAl, derived from measurements (three are those of functionals that match molecular beams, one of them RPBE), the mean absolute error was 0.41 eV (46% of the mean size) in rev-vdW-DF2, 0.50 (55%) in r²SCAN+rVV10, 0.35 (39%) in optB88-vdW and 0.16 (18%) in RPBE. On average rev-vdW-DF2 put the 7 from the gas 0.56 eV (77%) too low, the 5 splittings on the surface 0.29 eV (31%) too low and the 3 recombinations 0.28 eV (22%) too high. In rev-vdW-DF2, 29 differences between them of over 0.2 eV (0.87 on average) were 58% off, and 86% had the right sign. So rev-vdW-DF2 missed our pass mark (0.2 eV and 25%, with differences under 50% off and 85% right in sign). RPBE met it. Trends between faces are barely tested. No measured case had a halogen, a precursor or a large ligand, or was on Mo or a silicide. That check is of clean faces. Among spectators only two values were checked, water's binding among O on Ru and CO's barrier to burning among O on Rh (with 0.44 of a layer, against the measured 0.5), and the mean absolute error was 0.18 eV (20% of the mean size) in rev-vdW-DF2, 0.33 (37%) in r²SCAN+rVV10, 0.18 (21%) in optB88-vdW and 0.27 (30%) in RPBE. These are too few for a pass."], "members": [{"member": "none", "rev-vdW-DF2": 1.59, "r²SCAN+rVV10": 1.63, "optB88-vdW": 1.62, "RPBE": 1.64}, {"member": "I*, 9 in the cell, or 6.5 a nm²", "note": "On the lowest proposed path DFT couldn't converge this step's saddle, so the barrier is only an estimate, which may be too high or too low. Its own record lists doubts. ", "rev-vdW-DF2": 1.16, "r²SCAN+rVV10": 1.2, "optB88-vdW": 1.15, "RPBE": 1.12}], "agreement": {"margin": 0.05, "all methods but RPBE": {"on_each_member's_sign": {"agree": 2, "disagree": 0}, "on_each_pair's_order": {"agree": 1, "disagree": 0}}, "all methods": {"on_each_member's_sign": {"agree": 2, "disagree": 0}, "on_each_pair's_order": {"agree": 1, "disagree": 0}}, "r²SCAN+rVV10 against rev-vdW-DF2": {"on_each_member's_sign": {"agree": 2, "disagree": 0}, "on_each_pair's_order": {"agree": 1, "disagree": 0}, "mean_difference": 0.04, "mean_absolute_difference_as_percent_of_the_mean_size": 2.9, "mean_absolute_difference_in_changes_between_members_as_percent_of_their_mean_size": 0.0}, "optB88-vdW against rev-vdW-DF2": {"on_each_member's_sign": {"agree": 2, "disagree": 0}, "on_each_pair's_order": {"agree": 1, "disagree": 0}, "mean_difference": 0.01, "mean_absolute_difference_as_percent_of_the_mean_size": 1.5, "mean_absolute_difference_in_changes_between_members_as_percent_of_their_mean_size": 9.3}, "RPBE against rev-vdW-DF2": {"on_each_member's_sign": {"agree": 2, "disagree": 0}, "on_each_pair's_order": {"agree": 1, "disagree": 0}, "mean_difference": 0.005, "mean_absolute_difference_as_percent_of_the_mean_size": 3.3, "mean_absolute_difference_in_changes_between_members_as_percent_of_their_mean_size": 20.9}}}]}